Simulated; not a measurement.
{"formula": "SrCaMn2O6", "space_group": "I-42m", "property": "band gap", "method": {"name": "HSE06, without phonons or spin–orbit coupling", "program": "dft", "known_error": "In our tests on 44 magnetic insulators of 3d metals, HSE06 missed the measured gap, mostly an edge of absorption, by 0.7 eV on average, and was usually too wide."}, "notes": ["The remaining notes are on the crystal's structure and ground state.", "r²SCAN+U can choose the wrong magnetic order, or give one to a crystal that really has none."], "caution": "The crystal's structure or ground state is in some doubt; see the notes after the results.", "values": {"band_gap_eV": 2.13, "gap_type": "direct", "valence_top_at": "Γ", "conduction_bottom_at": "Γ", "least_direct_gap_eV": 2.13, "sizes_of_the_largest_moments_within_atomic_spheres_μB": {"Mn": 2.55}}, "structure": {"cell": {"a": 5.289, "c": 7.616}, "sites": [["Sr", "2a", 0, 0, 0], ["Ca", "2b", 0, 0, 0.5], ["Mn", "4d", 0, 0.5, 0.25], ["O", "4c", 0, 0.5, 0], ["O", "8i", 0.2106, 0.2106, 0.2585]], "relaxed_in": "r²SCAN+U (U = 1.7 eV on Mn)", "starting_structure": "a calculated one from the Materials Project"}, "ground_state": {"method": "r²SCAN+U", "program": "dft", "energy_above_hull_meV_per_atom": 44, "band_gap_eV": 1.08, "magnetic_order": "antiferromagnetic"}, "notes_on_the_results": {"notes": ["The remaining notes are on the crystal's structure and ground state.", "In rougher runs, whose k-points may differ, another magnetic order has nearly the lowest one's energy, and a gap in r²SCAN+U that is about 0.3 eV narrower."]}, "run_times": {"this_property": ["HSE06 single point with band energies (10 atoms, 75 k-points, bands at 6 k-points, spin-polarised): 34 s on 16 vCPUs (AMD EPYC)."]}}